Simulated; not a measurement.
{"formula": "Ag2Cr2PS6", "space_group": "C2/m", "property": "band gap", "method": {"name": "HSE06, without phonons or spin–orbit coupling", "program": "dft", "known_error": "In our tests on 44 magnetic insulators of 3d metals, HSE06 missed the measured gap, mostly an edge of absorption, by 0.7 eV on average, and was usually too wide."}, "notes": ["Whether the gap is direct is judged in the zone of the magnetic cell, which is twice as large as the crystal's primitive cell and folds its bands.", "HSE06 can open a false gap in a magnetic chalcogenide, pnictide or intermetallic compound of V, Cr, Fe, Co or Ni that is really a metal, or make a real gap far too wide: in one of our tests three times the measured one.", "The remaining notes are on the crystal's structure and ground state.", "r²SCAN can choose the wrong magnetic order, or give one to a crystal that really has none."], "structure": {"cell": {"a": 6.021, "b": 10.37, "c": 6.864, "beta": 90.17}, "sites": [["Ag", "4g", 0, 0.1437, 0], ["Cr", "4h", 0, 0.337, 0.5], ["P", "2c", 0, 0, 0.5], ["S", "4i", 0.3233, 0, 0.6872], ["S", "8j", 0.1633, 0.1642, 0.3169]], "relaxed_in": "r²SCAN", "starting_structure": "a calculated one from the Alexandria database"}, "values": {"band_gap_eV": 1.01, "gap_type": "indirect", "least_direct_gap_eV": 1.16}, "ground_state": {"method": "r²SCAN", "program": "dft", "energy_above_hull_meV_per_atom": 80, "band_gap_eV": 0.74, "magnetic_order": "antiferromagnetic"}, "run_times": {"this_property": ["HSE06 single point with band energies (22 atoms, 24 k-points, bands at 5 k-points, spin-polarised): 89 s on 16 vCPUs (AMD EPYC).", "HSE06 single point with band energies (22 atoms, 24 k-points, bands at 5 k-points, spin-polarised): 74 s on 32 vCPUs (AMD EPYC).", "PBEsol+U single point, 6 runs (22 atoms, 9 k-points, spin-polarised): 11 to 18 s each on 4 vCPUs (AMD EPYC), summing to 89 s.", "PBEsol+U search for the lowest filling of the orbitals (22 atoms, 9 k-points, spin-polarised, light settings): 8 s on 4 vCPUs (AMD EPYC).", "Together these used 70 vCPU-minutes."]}}